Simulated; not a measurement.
{"formula": "ScTiGa", "space_group": "P4/nmm", "property": "orbital make-up of the electronic states", "method": {"name": "r²SCAN, with Löwdin's projections of the states", "program": "our DFT code", "known_error": "In our tests on 61 crystals, our DFT code and VASP agreed within 0.05 eV on a centre and 1 point on a share nine times in ten, but another choice of orbitals often changes a share by 10 to 60% of itself, and typically moves a centre by 0.1 eV, or by 0.3 for an early metal's d and 0.7 for a metal's p."}, "notes": ["Our DFT code projects the states on free atoms' orbitals, made orthogonal by Löwdin's method, and our own script averages over energy, so counts and shares are approximate.", "A shell's centre is the mean energy of the middle 80% of its filled states, over all its element's atoms, and its marks are the means around their 10% and 90% points. Its count includes its share of the bonds, so a formally empty shell has one too.", "Energies are from the Fermi level, and states are counted down to −17 eV. A shell may have gaps between its marks, so its centre is a mean and needn't be a level. Weight in a distant band can pull a mark far out, and the centre too.", "Densities of states are of both spins, and are converged to about 5%, except beside narrow peaks and in dips. Those at the Fermi level are averaged over about 0.1 eV, so beside a steep edge they take in its tail.", "The rest of the states lies in shells that aren't named, such as most elements' outer s, or in no orbital, as between the atoms. Most metals' empty p shells aren't projected on, so their neighbours' counts and shares take in part of that weight.", "The d shell of Sc is wide enough to take in part of the neighbours' states, so its weight in the filled states and at the Fermi level can be too high.", "The remaining notes are on the crystal's structure and ground state.", "r²SCAN can give a metal moments that are too large, or that the real one lacks, and can choose the wrong order."], "values": {"filled_shells": {"Sc 3d": {"electrons_per_atom": 1.7, "centre_eV": -1.17, "lower_mark_eV": -4.5, "upper_mark_eV": -0.2}, "Ti 3d": {"electrons_per_atom": 2.9, "centre_eV": -1.07, "lower_mark_eV": -3.2, "upper_mark_eV": -0.2}, "Ga 4s": {"electrons_per_atom": 1.3, "centre_eV": -6.32, "lower_mark_eV": -7.3, "upper_mark_eV": -3.9}, "Ga 4p": {"electrons_per_atom": 2.8, "centre_eV": -1.7, "lower_mark_eV": -3.5, "upper_mark_eV": -0.5}}, "states_at_the_fermi_level_per_eV_per_atom": 0.6, "mean_states_per_eV_per_atom_in_ranges_from_the_fermi_level": {"−1.5 to 0 eV": 1.12, "−0.3 to 0 eV": 0.94, "0 to 0.3 eV": 0.48, "0 to 1.5 eV": 0.76}, "shares_at_the_fermi_level_percent": {"Ti 3d": 43, "Sc 3d": 36, "Ga 4p": 15, "Ga 4s": 1, "the rest": 5}, "states_at_the_fermi_level_per_eV_per_atom_of_its_element": {"Sc 3d": 0.64, "Ti 3d": 0.77, "Ga 4s": 0.012, "Ga 4p": 0.27}}, "structure": {"origin_choice": 2, "cell": {"a": 3.916, "c": 7.47}, "sites": [["Sc", "2c", 0.25, 0.25, 0.3463], ["Ti", "2a", 0.75, 0.25, 0], ["Ga", "2c", 0.25, 0.25, 0.7394]], "relaxed_in": "r²SCAN", "starting_structure": "a calculated one from the Alexandria database"}, "ground_state": {"method": "r²SCAN", "program": "our DFT code", "energy_above_hull_meV_per_atom": 10, "magnetic_order": "ferromagnetic"}, "notes_on_the_results": {"notes": ["Within 1.5 eV of the Fermi level the density of states, per eV and atom and averaged over about 0.1 eV, is highest (1.46) at −0.60 eV. It stays above half of that from −1.43 to −0.08 eV. Within 1.5 eV of the Fermi level it is lowest (0.45) at +0.20 eV."]}, "run_times": {"this_property": ["Our DFT code, r²SCAN single point with density of states (6 atoms, 405 k-points, 2,601-point k-mesh for the density of states, spin-polarised): 21 s on 16 vCPUs (AMD EPYC)."]}}